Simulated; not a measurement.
{"formula": "Cu2AuGeSe4", "space_group": "I-42m", "property": "relaxed structure and formation energy", "method": {"name": "r²SCAN", "program": "dft", "known_error": "On compounds other than oxides and halides in our tests, it missed measured formation enthalpies by 0.06 eV per atom and volumes by 1.6% on average. Its competing phases and elements may have used any of our builds. Put on one zero, their energies agreed within 0.13 meV per atom in nine of ten, but about one magnetic run in fifty ended in another state."}, "notes": ["A learned potential took the relaxation's first steps, and DFT finished it. No distortion of lower symmetry was looked for, except any that an order of spins or orbitals brings, so the crystal may be unstable against one.", "The values with spin–orbit coupling rest on a further run, with no atom moved. All the others leave it out.", "The hull is built from a list of measured and predicted phases of these elements, in the same method. Most of those were relaxed by a learned potential and then loosely by DFT, which in a few left the potential's cell as it was.", "In our tests the cohesive energies of 22 transition metals missed by 0.4 eV per atom on average, and a compound carries its elements' errors in proportion.", "The states at the Fermi level are averaged over about 0.1 eV.", "The formation energy is relative to fcc Cu, fcc Au, diamond Ge and trigonal Se.", "Our list of phases has no other structure of this formula, so none was compared."], "structure": {"cell": {"a": 5.716, "c": 10.932}, "sites": [["Cu", "4d", 0, 0.5, 0.25], ["Au", "2a", 0, 0, 0], ["Ge", "2b", 0, 0, 0.5], ["Se", "8i", 0.2375, 0.2375, 0.367]], "relaxed_in": "r²SCAN", "before_relaxation": {"source": "a calculated one from the Alexandria database", "space_group": "I-42m", "cell": {"a": 5.761, "c": 11.167}, "sites": [["Cu", "4d", 0, 0.5, 0.25], ["Au", "2a", 0, 0, 0], ["Ge", "2b", 0, 0, 0.5], ["Se", "8i", 0.239, 0.239, 0.3665]]}}, "values": {"formation_energy_eV_per_atom": -0.219, "energy_above_hull_meV_per_atom": 50, "cohesive_energy_eV_per_atom": 3.37, "band_gap_eV": 0.0, "states_at_fermi_level_per_eV_per_atom": 0.62, "unenhanced_sommerfeld_coefficient_mJ_per_K2_per_mol_of_atoms": 1.46, "density_g_per_cm3": 6.63, "volume_Å3_per_atom": 22.32, "magnetic_order": "none", "formation_energy_with_spin_orbit_eV_per_atom": -0.217, "band_gap_with_spin_orbit_eV": 0.0, "states_at_fermi_level_with_spin_orbit_per_eV_per_atom": 0.62, "dimensions_of_bonding": 3, "is_polar": false, "nearest_neighbours_Å": {"Cu–Se": 2.39, "Ge–Se": 2.41, "Au–Se": 2.57}, "neighbours": {"Cu": "4 Se at 2.39 Å [CuSe₄ tetrahedron, angles 107 to 115°]", "Au": "4 Se at 2.57 Å [AuSe₄ tetrahedron]", "Ge": "4 Se at 2.41 Å [GeSe₄ tetrahedron]", "Se": "2 Cu at 2.39 Å, 1 Ge at 2.41 Å and 1 Au at 2.57 Å"}, "shortest_distances_of_other_pairs_Å": {"Cu–Au": 3.95, "Cu–Ge": 3.95}, "lowest_mixture_of_other_formulas": [{"formula": "Cu3GeSe4", "space_group": "I-42m", "share_of_atoms": 0.667, "formation_energy_eV_per_atom": -0.312, "structure_is_from": "OQMD"}, {"formula": "AuSe", "space_group": "C2/m", "share_of_atoms": 0.167, "formation_energy_eV_per_atom": -0.132, "structure_is_from": "the Materials Project"}, {"formula": "GeSe2", "space_group": "P2_1/c", "share_of_atoms": 0.125, "formation_energy_eV_per_atom": -0.317, "structure_is_from": "the Materials Project"}, {"formula": "Au", "share_of_atoms": 0.042}], "energy_above_that_mixture_meV_per_atom": 50}, "notes_on_the_results": {"notes": ["Through its 4 Se, Cu shares corners with 4 Cu (Cu–Se–Cu 115°), 4 Au and 4 Ge. Through its 4 Se, Au shares corners with 8 Cu and 4 Ge. Through its 4 Se, Ge shares corners with 8 Cu and 4 Au.", "No lower state came from starting with parallel or opposed spins."]}, "run_times": {"relaxation_and_ground_state": ["The learned potential PET-MAD, first guess at the structure, which DFT may not use (8 atoms): 11 s on 4 vCPUs (Intel Xeon).", "r²SCAN single point, 10 runs: from 12 s (8 atoms, 200 k-points, light settings) to 43 s (16 atoms, 100 k-points, spin-polarised, light settings) on 4 vCPUs (AMD EPYC), summing to 3.7 min.", "r²SCAN single point, 2 runs (16 atoms, 108 k-points, spin-polarised, light settings): 17 to 19 s each on 16 vCPUs (AMD EPYC).", "r²SCAN relaxation (8 atoms, 200 k-points, 5 steps): 30 s on 4 vCPUs (AMD EPYC).", "r²SCAN single point with band energies (8 atoms, 245 k-points, bands at 114 k-points): 33 s on 4 vCPUs (AMD EPYC).", "r²SCAN single point with density of states (8 atoms, 5×5×5 k-mesh, 10×10×10 k-mesh for the density of states): 29 s on 4 vCPUs (AMD EPYC).", "r²SCAN+SOC single point with density of states (8 atoms, 5×5×5 k-mesh, 10×10×10 k-mesh for the density of states): 26 s on 16 vCPUs (AMD EPYC).", "Together these used 38 vCPU-minutes."]}}